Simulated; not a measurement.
{"formula": "Ba2PtZrO6", "space_group": "Fm-3m", "property": "point defect", "of": {"defect": "Tb on Pt's site"}, "method": {"name": "DD-RSH-CAM supercell at one k-point, with the atoms held where r²SCAN left them after a search in PBEsol, and corrected for its size, with the 4f electrons of Tb held in the core, as many as Tb³⁺ has", "program": "VASP 6.6.1, with our DFT code for the band gap and the permittivities, and pydefect 0.10.1 for the correction", "known_error": "This sort of defect wasn't checked systematically, but donors' levels deeper than 0.1 eV were 0.4 eV from measured ones on average, and anion vacancies' 0.2 eV; any level at which the 4f shell of Tb gains or loses an electron is missing, and so is any charge that needs one."}, "notes": ["Charges from +1 to −1 were calculated, in a supercell of 60 atoms whose images lie 10.1 Å apart. There, at one mean-value k-point, away from Γ, VASP relaxed nine defect structures with PBEsol, and then, with r²SCAN, the best at each charge that the defect held. A relaxation stops, often at its first step in the second functional, once it is predicted to gain under 4 meV more in the first or 8 meV in the second, and that gain is counted. One that runs out of steps may have up to 50 meV left. The size correction (after Kumagai and Oba) uses a static permittivity of 19.7.", "The 4f electrons of Tb are held in the core, so any band edge, level or trapping that they would bring is left out.", "Only the nearest neighbours are listed, so longer bonds may be left out.", "The remaining notes are on the crystal's structure and ground state.", "In our tests on compounds of Rh, Ir, Pd, Pt or Au with oxygen or a halogen, the gap in r²SCAN was typically 30 to 50% narrower than HSE06's, which may itself be too wide.", "With spin–orbit coupling a gap in r²SCAN is usually too narrow, so it needn't be nearer the real one than the gap without."], "caution": "Some of these results are doubtful; see the notes after them.", "values": {"host_band_gap_eV": 4.29, "stable_charges": null, "transition_levels": [{"charges": "0/-1", "above_valence_band_eV": null, "below_conduction_band_eV": null}]}, "structure": {"cell": {"a": 8.211}, "sites": [["Ba", "8c", 0.25, 0.25, 0.25], ["Pt", "4a", 0, 0, 0], ["Zr", "4b", 0.5, 0.5, 0.5], ["O", "24e", 0.2464, 0, 0]], "relaxed_in": "r²SCAN", "starting_structure": "a calculated one from the Alexandria database"}, "ground_state": {"method": "r²SCAN", "program": "our DFT code", "energy_above_hull_meV_per_atom": 0, "magnetic_order": "none"}, "notes_on_the_results": {"notes": ["VASP then ran DD-RSH-CAM on three of the defect's structures and on the perfect cell, with the atoms held. Those are the states that were stable in r²SCAN or might become so, and the hybrid hasn't tested any other charge. The valence-band top is the perfect cell's highest level, moved by r²SCAN's step from its k-point to the true top, and the gap of 4.3 eV is DD-RSH-CAM's by our DFT code. These values leave out spin–orbit coupling, which narrows the ground state's gap by 0.12 eV. DD-RSH-CAM's share of exact exchange falls from 100% at short range to 18% at long range, which is the inverse of the crystal's electronic permittivity, and is half way between at 0.3 Å. Where a band edge is made of d levels whose shell isn't full, DD-RSH-CAM's gap can be far too wide: by 1 to 3 eV in the monoxides from MnO to NiO (Liu et al., 2020, J. Phys.: Condens. Matter 32, 015502). In our tests it is 0.7 eV too wide in TiO₂, whose shell is empty, and in LiCoO₂, whose cobalt has no moment, it is 6.5 eV where HSE06 gives 4.2.", "The study in r²SCAN has these doubts. A hole traps itself beside it by 0.38 eV, and in the perfect crystal by perhaps 0.27 eV, so the defect hardly binds it, and the energy and levels at a charge of 0 aren't counted. The hybrid ran only on its structures, so a level beside a charge of 0 isn't settled here either.", "As the Fermi level rises through the gap, the defect's charge seems to go from 0 to −1. (0/−1) isn't settled, and came out 0.66 eV above the valence-band top and 3.63 eV below the conduction-band bottom. No positive state was found to be stable in the gap (but no starting structure put a second hole into the first one's distortion).", "Counting from the valence-band top, the study from r²SCAN's energies, in HSE06's gap of 3.3 eV, has (0/−1) at 0.38 eV. That puts (0/−1) 2.93 eV below HSE06's conduction-band bottom. That study's energy at a charge of 0 isn't plain r²SCAN's, whose self-interaction tends to spread a carrier. The trapped hole's energy is taken from its orbital, as calculated in the same structure without that carrier. Not all of that study's levels are settled.", "At a charge of −1, it has 6 O at 2.18 Å, where Pt had 6 O at 2.02 Å. At a charge of 0, with one unpaired electron and 57% of the atoms' spin on one Pt and one O, it has 6 O at 2.17 Å, where Pt had 6 O at 2.02 Å.", "At a charge of +1, DD-RSH-CAM leaves a force of 1.1 eV/Å, net of any in the perfect cell, on an atom of a localised state that misses being stable by 0.33 eV, so that state might gain up to some tenths of an eV by relaxing. With self-interaction taken out, the study in r²SCAN traps a hole 0.38 eV from the valence-band top, at a charge of 0. Methods can differ by half an eV or more on such a carrier, even on one structure."]}, "run_times": {"this_property": ["Our DFT code, r²SCAN DFPT permittivity and Born charges with their ground state (10 atoms, 5×5×5 k-mesh, further k-points of its own for the field's response): 35 s on 4 vCPUs (AMD EPYC).", "Our DFT code, RPA@r²SCAN dielectric matrix at one q-point with its ground state (10 atoms, 4 k-points, 1,242 empty bands, 150 eV screening cutoff): 14 s on 16 vCPUs (Intel Xeon).", "Our DFT code, DD-RSH-CAM single point (10 atoms, 4×4×4 k-mesh): 17 s on 16 vCPUs (Intel Xeon).", "Our DFT code, HSE06 single point (10 atoms, 4×4×4 k-mesh): 10 s on 16 vCPUs (AMD EPYC).", "Our DFT code, r²SCAN single point with band energies (10 atoms, 5×5×5 k-mesh, bands at 4 k-points): 10 s on 4 vCPUs (Intel Xeon).", "Our DFT code, r²SCAN DFPT Γ-point phonons, permittivity and Born charges with their ground state (10 atoms, 5×5×5 k-mesh, further k-points of its own for the field's response): 25 s on 16 vCPUs (AMD EPYC).", "pydefect, finite-size charge corrections, 14 runs: 1 to 3 s each on 4 vCPUs (AMD EPYC), summing to 33 s.", "Its runs, timed or not, include those on the perfect crystal, and the semilocal search for the defect's structures."]}}